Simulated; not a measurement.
{"formula": "Cs2Cu2F7", "space_group": "C2/m", "property": "orbital make-up of the electronic states", "method": {"name": "r²SCAN, with Löwdin's projections of the states", "program": "our DFT code", "known_error": "In our tests on 61 crystals, our DFT code and VASP agreed within 0.05 eV on a centre and 1 point on a share nine times in ten, but another choice of orbitals often changes a share by 10 to 60% of itself, and typically moves a centre by 0.1 eV, or by 0.3 for an early metal's d and 0.7 for a metal's p."}, "notes": ["Our DFT code projects the states on free atoms' orbitals, made orthogonal by Löwdin's method, and our own script averages over energy, so counts and shares are approximate.", "A shell's centre is the mean energy of the middle 80% of its filled states, over all its element's atoms, and its marks are the means around their 10% and 90% points. Its count includes its share of the bonds, so a formally empty shell has one too.", "What a shell has below the lowest energy that is counted, as in the 2s bands of N, O and F, is left out, so its count can be short.", "Energies are from the valence-band top, and states are counted down to −12 eV, or −17 for Cs 5p. A shell may have gaps between its marks, so its centre is a mean and needn't be a level. Weight in a distant band can pull a mark far out, and the centre too.", "The shares of the highest filled and the lowest empty state are means over any states that are degenerate with them. Those within 0.3 eV can differ, since a flatter band nearby can outweigh that state.", "The rest of the states lies in shells that aren't named, such as most elements' outer s, or in no orbital, as between the atoms. Most metals' empty p shells aren't projected on, so their neighbours' counts and shares take in part of that weight.", "The empty d shell of Cs isn't projected on, so the other atoms' shares take in part of that weight.", "These states are calculated without spin–orbit coupling, which would split Cs 5p.", "The remaining notes are on the crystal's structure and ground state.", "r²SCAN can choose the wrong magnetic order, or give one to a crystal that really has none."], "caution": "The crystal's structure or ground state is in some doubt; see the notes after the results.", "values": {"filled_shells": {"Cs 5p": {"electrons_per_atom": 5.9, "centre_eV": -5.63, "lower_mark_eV": -6.2, "upper_mark_eV": -4.0}, "Cu 3d": {"electrons_per_atom": 9.0, "centre_eV": -2.11, "lower_mark_eV": -4.7, "upper_mark_eV": -0.5}, "F 2p": {"electrons_per_atom": 5.7, "centre_eV": -2.85, "lower_mark_eV": -5.1, "upper_mark_eV": -1.0}}, "shares_within_0.3_eV_of_the_valence_band_top_percent": {"Cu 3d": 57, "F 2p": 40, "the rest": 3}, "shares_within_0.3_eV_of_the_conduction_band_bottom_percent": {"F 2p": 50, "Cu 3d": 48, "the rest": 3}, "shares_of_the_highest_filled_state_percent": {"F 2p": 50, "Cu 3d": 45, "the rest": 4}, "shares_of_the_lowest_empty_state_percent": {"F 2p": 49, "Cu 3d": 48, "the rest": 3}}, "structure": {"cell": {"a": 6.357, "b": 13.409, "c": 4.837, "beta": 114.06}, "sites": [["Cs", "4g", 0, 0.1706, 0], ["Cu", "4i", 0.3252, 0, 0.6646], ["F", "2c", 0, 0, 0.5], ["F", "4i", 0.3547, 0, 0.177], ["F", "8j", 0.184, 0.3662, 0.3376]], "relaxed_in": "r²SCAN", "starting_structure": "a calculated one from the Alexandria database"}, "ground_state": {"method": "r²SCAN", "program": "our DFT code", "energy_above_hull_meV_per_atom": 70, "magnetic_order": "antiferromagnetic", "kind_of_order_is_decided_in_this_method": false}, "notes_on_the_results": {"notes": ["The highest energy at which Cs 5p holds most of the states is −5.17 eV, with no empty range between that and the next filled states.", "The remaining notes are on the crystal's structure and ground state.", "The magnetic order is undecided, since the lowest states are too close to rank with confidence.", "The gap depends on the order: in r²SCAN and on the same k-points, another state, with a net moment of 1.0 μB per formula unit, has a gap that is 0.18 eV narrower.", "Without a U, the gap in r²SCAN of a compound with moments on an open d shell can be several times too narrow."]}, "run_times": {"this_property": ["Our DFT code, r²SCAN single point with density of states (22 atoms, 100 k-points, 630-point k-mesh for the density of states, spin-polarised): 2.8 min on 16 vCPUs (Intel Xeon)."]}}